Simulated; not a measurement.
{"formula": "YAcW2N6", "space_group": "C2/c", "property": "spin–orbit splittings at the band edges", "method": {"name": "r²SCAN with spin–orbit coupling", "program": "dft", "known_error": "In our tests on 11 semiconductors with no atom heavier than tellurium, r²SCAN's split-off energies were typically 5% under the measured ones (in Carrier and Wei, arXiv:cond-mat/0403409), while its gaps are usually too narrow, and its spin splittings have had only one test against measurement (Sakano et al., arXiv:1205.3005)."}, "notes": ["The bands, and so the gap, were made self-consistent with spin–orbit coupling, with no atom moved.", "The crystal has an inversion, which with time reversal keeps every level twofold, so no band's spins are split.", "Coordinates of k are in the reciprocal axes of the conventional cell.", "The remaining notes are on the crystal's structure and ground state.", "The gap in r²SCAN is typically 20 to 30% too narrow, by our tests."], "structure": {"cell": {"a": 10.734, "b": 10.036, "c": 6.149, "beta": 106.6}, "sites": [["Y", "4e", 0, 0.0883, 0.25], ["Ac", "4e", 0, 0.6897, 0.25], ["W", "8f", 0.2128, 0.4098, 0.2759], ["N", "8f", 0.1088, 0.0986, 0.638], ["N", "8f", 0.1415, 0.2516, 0.1792], ["N", "8f", 0.1477, 0.4807, 0.5141]], "relaxed_in": "r²SCAN", "starting_structure": "a calculated one from the Alexandria database"}, "values": {"r²SCAN_gap_without_the_coupling_eV": 2.64, "r²SCAN_gap_with_the_coupling_eV": 2.62, "valence_top_at": "Γ", "conduction_bottom_at": "near k = (0.16, 0, −0.36)", "valence_spin_splitting_meV": 0, "valence_spin_splitting_coefficient_α_eV_Å": 0, "conduction_spin_splitting_meV": 0, "conduction_spin_splitting_coefficient_α_eV_Å": 0}, "ground_state": {"method": "r²SCAN", "program": "dft", "energy_above_hull_meV_per_atom": 0, "magnetic_order": "none"}, "notes_on_the_results": {"notes": ["Without the coupling, neither edge is a threefold level that lies clear of the other bands, so no split-off energy is given."]}, "run_times": {"this_property": ["r²SCAN+SOC single point with band energies (20 atoms, 36 k-points, with a search for the band edges over many further k-points): 14 min on 16 vCPUs (Intel Xeon)."]}}